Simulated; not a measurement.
{"series": "dissociative adsorption, as the crystal changes (reaction: As(CH₃)₃(g) → As(CH₃)₂* + CH₃*; face: (110); cover of the other sites: none; site: two bonded surface atoms)", "what_changes": "the crystal", "about": "These values are gathered from the members' own records, and the series may have further members that aren't given here. A pair of members is compared in the methods that have both. The methods disagree on it if two put it in opposite orders, each by more than any stated margin, and it's otherwise too close to tell if one is within that margin. Signs are counted likewise. A percentage is null where the mean size is within the margin. Agreement between methods doesn't show that they're right.", "quantities": [{"quantity": "the barrier from the lowest earlier minimum on the surface to the saddle, in eV", "methods_and_checks": ["Plane-wave PAW DFT on slabs in the DFT code, with no zero-point terms. A learned potential proposed the structures, r²SCAN+rVV10 converged them, and any other method is a single point on those. This sort of step missed our check against measurements. Against 3 measured activation energies of hydrides' and HCl's sticking on Si(001) and Ge(001), with zero-point terms added and the lowest of our mechanisms for each, r²SCAN+rVV10 was off by 0.33 eV on average (98% of their mean size), and too low in each. On the same structures the error was 0.26 eV (77%) in HSE06-D3(BJ), 0.21 eV (62%) in rev-vdW-DF2, 0.19 eV (57%) in RPBE. An apparent activation energy of sticking is only a rough measure of the saddle's energy from the gas. RPBE has no dispersion term, so can put a state that dispersion binds, as it does a large adsorbed molecule, far too high. The methods' agreement is therefore also counted without it."], "members": [{"member": "GaAs, at two bonded surface atoms (bare Ga and bare As)", "note": "Its value was withheld."}, {"member": "GaSb, at two bonded surface atoms (bare Ga and bare Sb)", "note": "Its own record lists a doubt.", "r²SCAN+rVV10": 2.34, "HSE06-D3(BJ)": 2.56, "rev-vdW-DF2": 2.06, "RPBE": 2.17}, {"member": "InAs, at two bonded surface atoms (bare In and bare As)", "note": "Its own record lists a doubt.", "r²SCAN+rVV10": 2.46, "HSE06-D3(BJ)": 2.71, "rev-vdW-DF2": 2.22, "RPBE": 2.34}], "agreement": {"margin": 0.03, "all methods but RPBE": {"on_each_member's_sign": {"agree": 2, "disagree": 0}, "on_each_pair's_order": {"agree": 1, "disagree": 0}}, "all methods": {"on_each_member's_sign": {"agree": 2, "disagree": 0}, "on_each_pair's_order": {"agree": 1, "disagree": 0}}, "HSE06-D3(BJ) against r²SCAN+rVV10": {"on_each_member's_sign": {"agree": 2, "disagree": 0}, "on_each_pair's_order": {"agree": 1, "disagree": 0}, "mean_difference": 0.235, "mean_absolute_difference_as_percent_of_the_mean_size": 9.8, "mean_absolute_difference_in_changes_between_members_as_percent_of_their_mean_size": 25.0}, "rev-vdW-DF2 against r²SCAN+rVV10": {"on_each_member's_sign": {"agree": 2, "disagree": 0}, "on_each_pair's_order": {"agree": 1, "disagree": 0}, "mean_difference": -0.26, "mean_absolute_difference_as_percent_of_the_mean_size": 10.8, "mean_absolute_difference_in_changes_between_members_as_percent_of_their_mean_size": 33.3}, "RPBE against r²SCAN+rVV10": {"on_each_member's_sign": {"agree": 2, "disagree": 0}, "on_each_pair's_order": {"agree": 1, "disagree": 0}, "mean_difference": -0.145, "mean_absolute_difference_as_percent_of_the_mean_size": 6.0, "mean_absolute_difference_in_changes_between_members_as_percent_of_their_mean_size": 41.7}}}, {"quantity": "the largest rise on the whole way from the reactants to the products, any desorption included, in eV", "methods_and_checks": ["Plane-wave PAW DFT on slabs in the DFT code, with no zero-point terms. A learned potential proposed the structures, r²SCAN+rVV10 converged them, and any other method is a single point on those. This sort of step missed our check against measurements. Against 3 measured activation energies of hydrides' and HCl's sticking on Si(001) and Ge(001), with zero-point terms added and the lowest of our mechanisms for each, r²SCAN+rVV10 was off by 0.33 eV on average (98% of their mean size), and too low in each. On the same structures the error was 0.26 eV (77%) in HSE06-D3(BJ), 0.21 eV (62%) in rev-vdW-DF2, 0.19 eV (57%) in RPBE. An apparent activation energy of sticking is only a rough measure of the saddle's energy from the gas. RPBE has no dispersion term, so can put a state that dispersion binds, as it does a large adsorbed molecule, far too high. The methods' agreement is therefore also counted without it."], "members": [{"member": "GaAs, at two bonded surface atoms (bare Ga and bare As)", "note": "Its value was withheld."}, {"member": "GaSb, at two bonded surface atoms (bare Ga and bare Sb)", "note": "Its own record lists a doubt.", "r²SCAN+rVV10": 2.34, "HSE06-D3(BJ)": 2.56, "rev-vdW-DF2": 2.06, "RPBE": 2.17}, {"member": "InAs, at two bonded surface atoms (bare In and bare As)", "note": "Its own record lists a doubt.", "r²SCAN+rVV10": 2.46, "HSE06-D3(BJ)": 2.71, "rev-vdW-DF2": 2.22, "RPBE": 2.34}], "agreement": {"margin": 0.03, "all methods but RPBE": {"on_each_member's_sign": {"agree": 2, "disagree": 0}, "on_each_pair's_order": {"agree": 1, "disagree": 0}}, "all methods": {"on_each_member's_sign": {"agree": 2, "disagree": 0}, "on_each_pair's_order": {"agree": 1, "disagree": 0}}, "HSE06-D3(BJ) against r²SCAN+rVV10": {"on_each_member's_sign": {"agree": 2, "disagree": 0}, "on_each_pair's_order": {"agree": 1, "disagree": 0}, "mean_difference": 0.235, "mean_absolute_difference_as_percent_of_the_mean_size": 9.8, "mean_absolute_difference_in_changes_between_members_as_percent_of_their_mean_size": 25.0}, "rev-vdW-DF2 against r²SCAN+rVV10": {"on_each_member's_sign": {"agree": 2, "disagree": 0}, "on_each_pair's_order": {"agree": 1, "disagree": 0}, "mean_difference": -0.26, "mean_absolute_difference_as_percent_of_the_mean_size": 10.8, "mean_absolute_difference_in_changes_between_members_as_percent_of_their_mean_size": 33.3}, "RPBE against r²SCAN+rVV10": {"on_each_member's_sign": {"agree": 2, "disagree": 0}, "on_each_pair's_order": {"agree": 1, "disagree": 0}, "mean_difference": -0.145, "mean_absolute_difference_as_percent_of_the_mean_size": 6.0, "mean_absolute_difference_in_changes_between_members_as_percent_of_their_mean_size": 41.7}}}, {"quantity": "the saddle's energy from the gas, in eV", "methods_and_checks": ["Plane-wave PAW DFT on slabs in the DFT code, with no zero-point terms. A learned potential proposed the structures, r²SCAN+rVV10 converged them, and any other method is a single point on those. This sort of step missed our check against measurements. Against 3 measured activation energies of hydrides' and HCl's sticking on Si(001) and Ge(001), with zero-point terms added and the lowest of our mechanisms for each, r²SCAN+rVV10 was off by 0.33 eV on average (98% of their mean size), and too low in each. On the same structures the error was 0.26 eV (77%) in HSE06-D3(BJ), 0.21 eV (62%) in rev-vdW-DF2, 0.19 eV (57%) in RPBE. An apparent activation energy of sticking is only a rough measure of the saddle's energy from the gas. RPBE has no dispersion term, so can put a state that dispersion binds, as it does a large adsorbed molecule, far too high. The methods' agreement is therefore also counted without it."], "members": [{"member": "GaAs, at two bonded surface atoms (bare Ga and bare As)", "note": "Its value was withheld."}, {"member": "GaSb, at two bonded surface atoms (bare Ga and bare Sb)", "note": "Its own record lists a doubt.", "r²SCAN+rVV10": 1.22, "HSE06-D3(BJ)": 1.18, "rev-vdW-DF2": 1.19, "RPBE": 2.05}, {"member": "InAs, at two bonded surface atoms (bare In and bare As)", "note": "Its own record lists a doubt.", "r²SCAN+rVV10": 1.37, "HSE06-D3(BJ)": 1.4, "rev-vdW-DF2": 1.35, "RPBE": 2.17}], "agreement": {"margin": 0.03, "all methods but RPBE": {"on_each_member's_sign": {"agree": 2, "disagree": 0}, "on_each_pair's_order": {"agree": 1, "disagree": 0}}, "all methods": {"on_each_member's_sign": {"agree": 2, "disagree": 0}, "on_each_pair's_order": {"agree": 1, "disagree": 0}}, "HSE06-D3(BJ) against r²SCAN+rVV10": {"on_each_member's_sign": {"agree": 2, "disagree": 0}, "on_each_pair's_order": {"agree": 1, "disagree": 0}, "mean_difference": -0.005, "mean_absolute_difference_as_percent_of_the_mean_size": 2.7, "mean_absolute_difference_in_changes_between_members_as_percent_of_their_mean_size": 46.7}, "rev-vdW-DF2 against r²SCAN+rVV10": {"on_each_member's_sign": {"agree": 2, "disagree": 0}, "on_each_pair's_order": {"agree": 1, "disagree": 0}, "mean_difference": -0.025, "mean_absolute_difference_as_percent_of_the_mean_size": 1.9, "mean_absolute_difference_in_changes_between_members_as_percent_of_their_mean_size": 6.7}, "RPBE against r²SCAN+rVV10": {"on_each_member's_sign": {"agree": 2, "disagree": 0}, "on_each_pair's_order": {"agree": 1, "disagree": 0}, "mean_difference": 0.815, "mean_absolute_difference_as_percent_of_the_mean_size": 62.9, "mean_absolute_difference_in_changes_between_members_as_percent_of_their_mean_size": 20.0}}}, {"quantity": "the adsorption energy, in eV", "methods_and_checks": ["Plane-wave PAW DFT on slabs in the DFT code, with no zero-point terms. A learned potential proposed the structures, r²SCAN+rVV10 converged them, and any other method is a single point on those. This sort of step missed our check against measurements. Against 3 measured activation energies of hydrides' and HCl's sticking on Si(001) and Ge(001), with zero-point terms added and the lowest of our mechanisms for each, r²SCAN+rVV10 was off by 0.33 eV on average (98% of their mean size), and too low in each. On the same structures the error was 0.26 eV (77%) in HSE06-D3(BJ), 0.21 eV (62%) in rev-vdW-DF2, 0.19 eV (57%) in RPBE. An apparent activation energy of sticking is only a rough measure of the saddle's energy from the gas. RPBE has no dispersion term, so can put a state that dispersion binds, as it does a large adsorbed molecule, far too high. The methods' agreement is therefore also counted without it."], "members": [{"member": "GaAs, at two bonded surface atoms (bare Ga and bare As)", "note": "Its own record lists a doubt.", "r²SCAN+rVV10": -1.19, "HSE06-D3(BJ)": -1.42, "rev-vdW-DF2": -0.94, "RPBE": -0.17}, {"member": "GaSb, at two bonded surface atoms (bare Ga and bare Sb)", "note": "Its own record lists a doubt.", "r²SCAN+rVV10": -1.13, "HSE06-D3(BJ)": -1.38, "rev-vdW-DF2": -0.87, "RPBE": -0.12}, {"member": "InAs, at two bonded surface atoms (bare In and bare As)", "note": "Its own record lists a doubt.", "r²SCAN+rVV10": -1.09, "HSE06-D3(BJ)": -1.3, "rev-vdW-DF2": -0.87, "RPBE": -0.17}], "agreement": {"margin": 0.03, "all methods but RPBE": {"on_each_member's_sign": {"agree": 3, "disagree": 0}, "on_each_pair's_order": {"agree": 2, "disagree": 0, "too_close_to_tell": 1}}, "all methods": {"on_each_member's_sign": {"agree": 3, "disagree": 0}, "on_each_pair's_order": {"agree": 1, "disagree": 1, "too_close_to_tell": 1}}, "HSE06-D3(BJ) against r²SCAN+rVV10": {"on_each_member's_sign": {"agree": 3, "disagree": 0}, "on_each_pair's_order": {"agree": 3, "disagree": 0}, "mean_difference": -0.23, "mean_absolute_difference_as_percent_of_the_mean_size": 20.2, "mean_absolute_difference_in_changes_between_members_as_percent_of_their_mean_size": 40.0}, "rev-vdW-DF2 against r²SCAN+rVV10": {"on_each_member's_sign": {"agree": 3, "disagree": 0}, "on_each_pair's_order": {"agree": 2, "disagree": 0, "too_close_to_tell": 1}, "mean_difference": 0.243, "mean_absolute_difference_as_percent_of_the_mean_size": 21.4, "mean_absolute_difference_in_changes_between_members_as_percent_of_their_mean_size": 40.0}, "RPBE against r²SCAN+rVV10": {"on_each_member's_sign": {"agree": 3, "disagree": 0}, "on_each_pair's_order": {"agree": 1, "disagree": 1, "too_close_to_tell": 1}, "mean_difference": 0.983, "mean_absolute_difference_as_percent_of_the_mean_size": 86.5, "mean_absolute_difference_in_changes_between_members_as_percent_of_their_mean_size": 100.0}}}, {"quantity": "the reaction energy, in eV", "methods_and_checks": ["Plane-wave PAW DFT on slabs in the DFT code, with no zero-point terms. A learned potential proposed the structures, r²SCAN+rVV10 converged them, and any other method is a single point on those. This sort of step missed our check against measurements. Against 3 measured activation energies of hydrides' and HCl's sticking on Si(001) and Ge(001), with zero-point terms added and the lowest of our mechanisms for each, r²SCAN+rVV10 was off by 0.33 eV on average (98% of their mean size), and too low in each. On the same structures the error was 0.26 eV (77%) in HSE06-D3(BJ), 0.21 eV (62%) in rev-vdW-DF2, 0.19 eV (57%) in RPBE. An apparent activation energy of sticking is only a rough measure of the saddle's energy from the gas. RPBE has no dispersion term, so can put a state that dispersion binds, as it does a large adsorbed molecule, far too high. The methods' agreement is therefore also counted without it."], "members": [{"member": "GaAs, at two bonded surface atoms (bare Ga and bare As)", "note": "Its own record lists a doubt.", "r²SCAN+rVV10": -1.15, "HSE06-D3(BJ)": -1.43, "rev-vdW-DF2": -0.96, "RPBE": -0.03}, {"member": "GaSb, at two bonded surface atoms (bare Ga and bare Sb)", "note": "Its own record lists a doubt.", "r²SCAN+rVV10": -1.02, "HSE06-D3(BJ)": -1.32, "rev-vdW-DF2": -0.85, "RPBE": -0.03}, {"member": "InAs, at two bonded surface atoms (bare In and bare As)", "note": "Its own record lists a doubt.", "r²SCAN+rVV10": -0.82, "HSE06-D3(BJ)": -1.09, "rev-vdW-DF2": -0.67, "RPBE": 0.14}], "agreement": {"margin": 0.03, "all methods but RPBE": {"on_each_member's_sign": {"agree": 3, "disagree": 0}, "on_each_pair's_order": {"agree": 3, "disagree": 0}}, "all methods": {"on_each_member's_sign": {"agree": 0, "disagree": 1, "too_close_to_tell": 2}, "on_each_pair's_order": {"agree": 2, "disagree": 0, "too_close_to_tell": 1}}, "HSE06-D3(BJ) against r²SCAN+rVV10": {"on_each_member's_sign": {"agree": 3, "disagree": 0}, "on_each_pair's_order": {"agree": 3, "disagree": 0}, "mean_difference": -0.283, "mean_absolute_difference_as_percent_of_the_mean_size": 28.4, "mean_absolute_difference_in_changes_between_members_as_percent_of_their_mean_size": 9.1}, "rev-vdW-DF2 against r²SCAN+rVV10": {"on_each_member's_sign": {"agree": 3, "disagree": 0}, "on_each_pair's_order": {"agree": 3, "disagree": 0}, "mean_difference": 0.17, "mean_absolute_difference_as_percent_of_the_mean_size": 17.1, "mean_absolute_difference_in_changes_between_members_as_percent_of_their_mean_size": 12.1}, "RPBE against r²SCAN+rVV10": {"on_each_member's_sign": {"agree": 0, "disagree": 1, "too_close_to_tell": 2}, "on_each_pair's_order": {"agree": 2, "disagree": 0, "too_close_to_tell": 1}, "mean_difference": 1.02, "mean_absolute_difference_as_percent_of_the_mean_size": 102.7, "mean_absolute_difference_in_changes_between_members_as_percent_of_their_mean_size": 48.5}}}]}